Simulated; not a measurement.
{"material": "amorphous Zn₆₃In₁₆Si₁₁Sn₁₀ oxide", "family": "amorphous oxide semiconductors", "design": {"base": "Zn", "second": "In", "second_percent": 16, "third": "Si", "third_percent": 11, "fourth": "Sn", "fourth_percent": 10}, "nominal_atomic_percent": {"In": 6.99, "O": 56.33, "Si": 4.8, "Sn": 4.37, "Zn": 27.51}, "method": "One cell of this glass, which learned potentials quenched from the melt and DFT then relaxed. One cell's values scatter about the glass's. Springs kept the hot anions from pairing. So fast a quench leaves more disorder than a real glass has, and the composition may really crystallise or unmix. VASP then calculated the cells in r²SCAN+rVV10 at one k-point, without spin. A cell counts as relaxed if no force is over 0.15 eV/Å. A learned potential proposes how the ions follow a strain or a field, and directions in which it slides are pinned. That can leave one cell's modulus a fifth too high. The moduli are Voigt's averages, an upper bound. Neighbours are counted within 1.32 times the cation's usual distance to its three nearest anions, and their means are over the cations. The mean bond length averages each kind of bond's median. The formation energy is from the elements' crystals and molecules, whose runs had their own cutoff and k-meshes, with no correction. The electrons' responses are plain r²SCAN's. ε∞ is from our DFT code, by perturbation theory on a 3×3×3 mesh, with the cells as VASP had relaxed them. The ions' part of κ is VASP's, with Born charges from a finite field at one k-point. The spectrum is VASP's, of independent electrons on a 3×3×3 mesh, with the empty bands raised by HSE06's shift. Tauc's line is fitted where α is 30,000 to 200,000 per cm, and no gap is given where it ends well below the cells' lowest transitions. The index is at 633 nm, from our DFT code's ε∞, with that spectrum's dispersion.", "check_against_measurements": {"summary": "Against measurements on dense films and bulk glasses of oxides and oxynitrides, this method's mean error, and its root-mean-square error in a change, were: density 1% low and 5% (45 cases); Young's modulus 18% low and 21% (29 cases); index 1% high and 3% (34 cases); dielectric constant κ 3% low and 37% (76 cases); Tauc gap 13% low and 23% (31 cases, and 1 with no value). Over amorphous materials of all sorts, they were 1% high and 2% for 50 bond lengths, and 1% high and 13% for 53 coordination numbers. No formation energy or thermal conductivity was compared. Those cases had ε∞ from VASP's finite field at one k-point, so the index and κ with our DFT code's ε∞ haven't been compared with measurements.", "properties": {"density": {"bar": "met", "least_change_taken_as_resolved": "12%"}, "Young's modulus": {"bar": "missed, with an error in a change of 21% (23% among films), against a bar of 11% and 64% for predicting no change", "least_change_taken_as_resolved": "26%"}, "refractive index": {"bar": "missed, with an error in a change of 4.1% among films, against a bar of 3.5% and 19% for predicting no change", "least_change_taken_as_resolved": "7%"}, "dielectric constant κ": {"bar": "missed, with an error in a change of 37% (45% among films), against a bar of 15% and 90% for predicting no change", "least_change_taken_as_resolved": "57%"}, "mean bond length": {"bar": "missed, with an error in a change of 2.7% among films, against a bar of 2% and 22% for predicting no change", "least_change_taken_as_resolved": "4%"}, "mean coordination number": {"bar": "missed, with an error in a change of 13% (15% among films), against a bar of 10% and 69% for predicting no change", "least_change_taken_as_resolved": "17%"}}}, "atoms_in_the_cell": {"In": 8, "O": 58, "Si": 5, "Sn": 4, "Zn": 28}, "density_g_per_cm3": 5.605, "youngs_modulus_gpa": 96.49, "mean_coordination": 4.489, "mean_bond_length_angstrom": 1.992, "formation_energy_ev_per_atom": -1.838, "static_dielectric_constant": 12.168, "refractive_index": 2.033, "bulk_modulus_gpa": 101.367, "shear_modulus_gpa": 35.968, "electronic_dielectric_constant": 3.944, "hse06_gap_between_levels_at_gamma_ev": 2.672, "failures": [], "structure_from_the_learned_potential": {"cubic_cell_side_angstrom": 10.872, "positions_angstrom": {"In": [[8.302, 2.027, 9.339], [9.531, 8.689, 3.98], [6.474, 9.406, 2.116], [3.604, 1.59, 4.346], [2.121, 3.454, 2.132], [6.13, 1.943, 6.91], [6.412, 6.288, 3.48], [1.915, 9.669, 2.102]], "O": [[4.918, 0.554, 8.046], [10.552, 1.517, 6.75], [5.723, 8.446, 3.738], [9.307, 7.821, 10.651], [4.614, 1.033, 10.699], [3.59, 10.76, 2.98], [3.0, 2.847, 9.362], [4.815, 6.414, 10.446], [6.774, 8.63, 9.462], [7.505, 0.14, 10.319], [6.179, 5.674, 6.943], [10.579, 8.72, 5.898], [1.674, 5.4, 2.721], [1.293, 6.512, 5.247], [0.72, 2.797, 0.624], [6.568, 0.65, 2.252], [8.52, 9.171, 1.973], [5.127, 9.358, 0.646], [3.546, 6.059, 7.124], [5.585, 8.425, 6.701], [10.355, 6.715, 7.773], [7.747, 3.398, 6.157], [9.213, 3.904, 8.769], [7.626, 6.066, 9.13], [10.308, 1.166, 9.833], [8.932, 1.701, 4.142], [1.545, 0.31, 0.548], [10.152, 9.395, 8.461], [6.434, 2.995, 8.761], [0.071, 5.318, 10.78], [8.324, 8.212, 7.044], [10.018, 0.807, 1.531], [5.469, 4.051, 0.479], [2.577, 1.73, 6.165], [4.695, 5.803, 4.757], [8.159, 10.157, 4.837], [10.251, 7.291, 2.269], [1.911, 10.799, 8.628], [1.357, 2.049, 3.59], [3.966, 9.079, 9.184], [7.045, 4.252, 3.382], [1.94, 8.22, 0.461], [8.055, 7.216, 4.425], [4.542, 3.672, 6.488], [10.524, 4.006, 5.446], [2.906, 4.784, 0.493], [1.869, 7.906, 7.95], [4.682, 6.01, 2.145], [7.571, 6.786, 1.494], [9.837, 4.389, 2.912], [3.971, 2.675, 2.605], [1.28, 4.326, 7.915], [8.324, 2.881, 0.566], [7.866, 0.872, 7.612], [2.607, 8.166, 3.427], [0.369, 9.928, 3.546], [5.52, 1.123, 5.089], [3.058, 9.517, 5.871]], "Si": [[8.967, 7.695, 1.348], [0.2, 1.235, 0.39], [9.924, 8.245, 7.302], [4.432, 5.288, 0.712], [4.72, 5.279, 6.293]], "Sn": [[6.748, 7.377, 7.873], [5.534, 10.329, 9.672], [1.448, 6.171, 7.176], [8.705, 3.688, 4.434]], "Zn": [[10.302, 3.5, 7.318], [3.233, 0.079, 7.163], [8.63, 9.469, 9.715], [4.652, 1.04, 1.731], [8.14, 0.961, 1.173], [4.906, 2.86, 9.878], [0.826, 2.309, 5.414], [1.563, 4.145, 9.983], [6.7, 6.863, 10.662], [7.471, 4.431, 7.873], [3.859, 8.034, 10.856], [0.105, 0.315, 8.162], [0.233, 5.406, 4.036], [4.077, 9.263, 4.254], [2.79, 0.993, 9.953], [7.115, 0.818, 4.107], [10.6, 0.901, 3.378], [6.972, 8.692, 5.341], [0.976, 6.562, 1.187], [1.789, 9.034, 9.479], [3.211, 6.324, 3.546], [9.601, 5.926, 9.487], [1.493, 8.603, 5.074], [2.942, 3.154, 7.469], [3.74, 8.253, 7.341], [6.951, 3.71, 1.594], [8.934, 0.65, 6.068], [9.907, 4.013, 1.015]]}}, "structure_relaxed_by_dft": {"cubic_cell_side_angstrom": 10.834, "positions_angstrom": {"In": [[8.271, 2.01, 9.315], [9.506, 8.646, 3.971], [6.438, 9.393, 2.106], [3.58, 1.581, 4.333], [2.118, 3.448, 2.115], [6.118, 1.926, 6.88], [6.398, 6.264, 3.464], [1.919, 9.638, 2.09]], "O": [[4.907, 0.56, 8.015], [10.503, 1.526, 6.709], [5.72, 8.406, 3.723], [9.301, 7.791, 10.616], [4.609, 1.036, 10.662], [3.584, 10.731, 2.97], [2.981, 2.839, 9.333], [4.795, 6.387, 10.368], [6.75, 8.597, 9.453], [7.478, 0.139, 10.295], [6.159, 5.662, 6.909], [10.543, 8.709, 5.887], [1.673, 5.377, 2.713], [1.296, 6.504, 5.204], [0.721, 2.778, 0.619], [6.545, 0.665, 2.249], [8.479, 9.116, 1.972], [5.086, 9.319, 0.649], [3.524, 6.016, 7.093], [5.554, 8.406, 6.682], [10.299, 6.674, 7.721], [7.712, 3.383, 6.145], [9.185, 3.884, 8.767], [7.596, 6.047, 9.107], [10.267, 1.146, 9.797], [8.904, 1.704, 4.123], [1.549, 0.292, 0.542], [10.153, 9.348, 8.459], [6.421, 2.976, 8.722], [0.076, 5.303, 10.74], [8.285, 8.213, 7.045], [9.993, 0.774, 1.535], [5.443, 4.031, 0.468], [2.557, 1.721, 6.142], [4.676, 5.783, 4.727], [8.138, 10.114, 4.795], [10.236, 7.261, 2.284], [1.896, 10.763, 8.591], [1.359, 2.052, 3.571], [3.949, 9.055, 9.142], [7.0, 4.223, 3.385], [1.912, 8.193, 0.455], [8.044, 7.161, 4.437], [4.534, 3.639, 6.447], [10.476, 4.031, 5.433], [2.882, 4.785, 0.478], [1.85, 7.843, 7.956], [4.678, 6.015, 2.112], [7.574, 6.71, 1.493], [9.789, 4.382, 2.891], [3.971, 2.697, 2.617], [1.27, 4.294, 7.868], [8.294, 2.869, 0.562], [7.845, 0.834, 7.593], [2.616, 8.148, 3.397], [0.38, 9.885, 3.543], [5.489, 1.096, 5.074], [3.049, 9.479, 5.854]], "Si": [[8.95, 7.648, 1.35], [0.203, 1.219, 0.39], [9.89, 8.219, 7.285], [4.416, 5.275, 0.688], [4.706, 5.25, 6.26]], "Sn": [[6.713, 7.358, 7.859], [5.514, 10.292, 9.641], [1.43, 6.136, 7.127], [8.669, 3.686, 4.423]], "Zn": [[10.248, 3.491, 7.297], [3.222, 0.076, 7.141], [8.61, 9.446, 9.69], [4.64, 1.071, 1.728], [8.125, 0.955, 1.189], [4.889, 2.855, 9.825], [0.822, 2.341, 5.39], [1.544, 4.135, 9.929], [6.669, 6.84, 10.648], [7.447, 4.429, 7.857], [3.823, 8.0, 10.8], [0.105, 0.324, 8.109], [0.207, 5.427, 3.995], [4.083, 9.228, 4.251], [2.788, 0.985, 9.915], [7.09, 0.833, 4.097], [10.572, 0.896, 3.382], [6.947, 8.665, 5.333], [0.999, 6.532, 1.177], [1.714, 9.009, 9.449], [3.197, 6.309, 3.532], [9.568, 5.911, 9.455], [1.487, 8.601, 5.038], [2.929, 3.139, 7.441], [3.708, 8.212, 7.327], [6.912, 3.678, 1.596], [8.905, 0.618, 6.04], [9.864, 4.003, 0.999]]}}, "run_times": ["r²SCAN response to a field in our DFT code, 3 runs (101 to 103 atoms): 26 to 29 s each on one H100."]}